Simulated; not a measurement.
{"formula": "LaCuAl4Ge2", "space_group": "R-3m", "property": "electric field gradients and quadrupole couplings", "method": {"name": "r²SCAN", "program": "dft", "known_error": "In our tests on 74 crystals, 83 quadrupole couplings of various elements lay typically 10% from the measured ones, and within 25% four times in five, though small ones can be far off."}, "caution": "Some of these results are doubtful; see the notes after them.", "values": {"sites": null}, "structure": {"cell": {"a": 4.164, "c": 31.651}, "sites": [["La", "3a", 0, 0, 0], ["Cu", "3b", 0, 0, 0.5], ["Al", "6c", 0, 0, 0.1888], ["Al", "6c", 0, 0, 0.4226], ["Ge", "6c", 0, 0, 0.2724]], "relaxed_in": "r²SCAN", "starting_structure": "a guess, made by putting other elements into another crystal's structure, and relaxing or resizing it with learned potentials"}, "ground_state": {"method": "r²SCAN", "program": "dft", "energy_above_hull_meV_per_atom": 0, "magnetic_order": "none"}, "notes_on_the_results": {"notes": ["The gradients are for atoms at rest. Vzz is the tensor's principal value of largest size, in 10²¹ V/m², and η its asymmetry. C_Q is the size of eQVzz/h, for ⁶³Cu, which has spin 3/2 and Q = −220 mb (Stone, IAEA, INDC(NDS)-0833, 2021). A site's number counts its element's sites in the structure's order. None is given as a value, since a gradient at Cu didn't settle.", "The gradient at Cu didn't settle, since its Vzz of about +0.26 changes by 0.17 on a coarser mesh of k-points.", "Vzz at other sites: La +0.44, Al1 +1.76, Al2 −1.60, Ge −1.32.", "At another element's site that isn't called unsure, a coarser mesh of k-points may change the gradient by up to a quarter, or by 0.04 × 10²¹ V/m² where it is small."]}, "run_times": {"this_property": ["r²SCAN single point with electric field gradients (8 atoms, 2,646 k-points): 14 s on 16 vCPUs (AMD EPYC).", "r²SCAN single point with electric field gradients (8 atoms, 1,250 k-points): 23 s on 4 vCPUs (AMD EPYC).", "Together these used 5.3 vCPU-minutes."]}}